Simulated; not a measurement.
{"formula": "Pt3Zn2Al", "space_group": "P-3m1", "property": "Bader charges", "method": {"name": "r²SCAN, with Bader's analysis of the density", "program": "our DFT code", "known_error": "In our tests on over 100 crystals, our DFT code's and VASP's mean charges of an element differed by 0.01 e in the median, and by about 0.3 e at most, in perchlorates, where our DFT code's match a calculation with all the electrons."}, "notes": ["Sites are numbered by element in the order of the structure's list, and are given only where an element's atoms differ by 0.05 e or more.", "A Bader charge is not an oxidation state: in a salt it's usually smaller, and in an alloy it also counts how the atoms share the space.", "Our own script averages the atoms' charges, and gives any maximum of the density on a bond between two like atoms of a non-metal or metalloid to those atoms.", "Electrons between the atoms, as in an electride, count as an atom's unless the density has a maximum there.", "The values leave out spin–orbit coupling."], "caution": "The crystal's structure or ground state is in some doubt; see the notes after the results.", "structure": {"cell": {"a": 4.313, "c": 5.3}, "sites": [["Pt", "1a", 0, 0, 0], ["Pt", "2d", "1/3", "2/3", 0.3456], ["Zn", "2d", "1/3", "2/3", 0.8435], ["Al", "1b", 0, 0, 0.5]], "relaxed_in": "r²SCAN", "starting_structure": "a calculated one from the Alexandria database"}, "values": {"mean_charges_e": {"Pt": -1.18, "Zn": 0.68, "Al": 2.18}, "charges_of_unlike_sites_e": {"Pt1": -1.08, "Pt2": -1.23}, "mean_basin_volumes_Å3": {"Pt": 20.2, "Zn": 10.0, "Al": 4.9}}, "ground_state": {"method": "r²SCAN", "program": "our DFT code", "energy_above_hull_meV_per_atom": 65, "magnetic_order": "none"}, "notes_on_the_results": {"notes": ["The remaining notes are on the crystal's structure and ground state.", "Another structure of this formula, one from Alexandria in space group Cmmm, lies 61 meV per atom below the crystal."]}, "run_times": {"this_property": ["Our DFT code, r²SCAN single point with Bader charges (6 atoms, 1,152 k-points): 28 s on 4 vCPUs (Intel Xeon)."]}}